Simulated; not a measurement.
{"formula": "C2H8Cl3CuN", "space_group": "P-1", "property": "relaxed structure and formation energy", "method": {"name": "r²SCAN+rVV10", "program": "dft", "known_error": "On molecular and organic crystals with hydrogen in our tests, none with a Hubbard U, it put 14 formation energies 0.1 eV per atom below their measured enthalpies, and made volumes 5% too small, on average. Its competing phases and elements may have used any of our builds. Put on one zero, their energies agreed within 0.13 meV per atom in nine of ten, but about one magnetic run in fifty ended in another state."}, "notes": ["The hull is built from a list of measured and predicted phases of these elements, in the same method. Most of those were relaxed by a learned potential and then loosely by DFT, which in a few left the potential's cell as it was.", "In our tests the cohesive energies of 22 transition metals missed by 0.4 eV per atom on average, and a compound carries its elements' errors in proportion.", "The formation energy leaves out zero-point energy, which matters with so much hydrogen, and in our tests those of compounds rich in N–H bonds lay 0.06 to 0.19 eV per atom below their measured enthalpies.", "An organic compound can lie far above the hull and still keep, since its bonds change only over high barriers.", "The groups are judged by their atoms' distances, and leave out bonds to metals.", "A label such as N1 counts that element's sites, in the structure's order.", "The formation energy is relative to N₂ molecules, H₂ molecules, fcc Cu, graphite and Cl₂ molecules.", "Another structure of this formula may hold other molecules, as an isomer does, and then isn't a form of the same compound.", "r²SCAN binds monovalent Cu in halides too weakly against divalent Cu and the metal, by 0.3 to 0.5 eV for each Cu atom in our tests against measurement. So it makes the real CuCl, CuBr and CuI unstable, and halides with less Cu too stable.", "Without a U, the gap in r²SCAN+rVV10 of a compound with moments on an open d shell can be several times too narrow.", "r²SCAN+rVV10 can choose the wrong magnetic order, or give one to a crystal that really has none."], "caution": "Some of these results are doubtful; see the notes after them.", "structure": {"cell": {"a": 8.259, "b": 9.473, "c": 10.366, "alpha": 74.65, "beta": 69.29, "gamma": 65.58}, "sites": [["N", "2i", 0.1244, 0.4925, 0.2339], ["N", "2i", 0.2028, 0.9712, 0.6734], ["H", "2i", 0.0109, 0.6669, 0.7142], ["H", "2i", 0.0174, 0.9157, 0.6177], ["H", "2i", 0.0156, 0.587, 0.207], ["H", "2i", 0.0525, 0.883, 0.3661], ["H", "2i", 0.0662, 0.0237, 0.2137], ["H", "2i", 0.1067, 0.4889, 0.338], ["H", "2i", 0.118, 0.3556, 0.1076], ["H", "2i", 0.1964, 0.0542, 0.7241], ["H", "2i", 0.226, 0.8006, 0.8489], ["H", "2i", 0.2362, 0.2479, 0.2385], ["H", "2i", 0.2786, 0.9899, 0.5717], ["H", "2i", 0.289, 0.6326, 0.1664], ["H", "2i", 0.3021, 0.7259, 0.6878], ["H", "2i", 0.3184, 0.5178, 0.0421], ["H", "2i", 0.4124, 0.4275, 0.1872], ["H", "2i", 0.44, 0.8059, 0.7252], ["Cu", "2i", 0.3525, 0.1437, 0.9137], ["Cu", "2i", 0.4198, 0.3462, 0.5716], ["C", "2i", 0.0113, -0.0033, 0.6781], ["C", "2i", 0.117, 0.3458, 0.2148], ["C", "2i", 0.2999, 0.8137, 0.7388], ["C", "2i", 0.2989, 0.5199, 0.1511], ["Cl", "2i", 0.0681, 0.1701, 0.9185], ["Cl", "2i", 0.197, 0.3064, 0.5243], ["Cl", "2i", 0.3018, 0.4021, 0.8271], ["Cl", "2i", 0.3094, 0.6073, 0.474], ["Cl", "2i", 0.4119, 0.8817, 0.0067], ["Cl", "2i", 0.4436, 0.9146, 0.3548]], "relaxed_in": "r²SCAN+rVV10", "before_relaxation": {"source": "a calculated one from the Materials Project", "space_group": "P-1", "cell": {"a": 8.597, "b": 9.713, "c": 10.676, "alpha": 73.36, "beta": 68.69, "gamma": 64.78}, "sites": [["N", "2i", 0.125, 0.4938, 0.2328], ["N", "2i", 0.2039, 0.9739, 0.6711], ["H", "2i", 0.0036, 0.6654, 0.714], ["H", "2i", 0.0152, 0.9227, 0.6279], ["H", "2i", 0.0189, 0.5875, 0.205], ["H", "2i", 0.0414, 0.8776, 0.3722], ["H", "2i", 0.0619, 0.0058, 0.2142], ["H", "2i", 0.1062, 0.4907, 0.3354], ["H", "2i", 0.1219, 0.3582, 0.1109], ["H", "2i", 0.2049, 0.0591, 0.7111], ["H", "2i", 0.2203, 0.8164, 0.8534], ["H", "2i", 0.2362, 0.2518, 0.2395], ["H", "2i", 0.2785, 0.9826, 0.5694], ["H", "2i", 0.283, 0.6325, 0.1662], ["H", "2i", 0.2868, 0.7312, 0.7044], ["H", "2i", 0.3163, 0.5206, 0.0446], ["H", "2i", 0.4047, 0.4301, 0.1883], ["H", "2i", 0.4305, 0.8052, 0.7287], ["Cu", "2i", 0.3542, 0.1439, 0.9129], ["Cu", "2i", 0.4207, 0.3486, 0.5714], ["C", "2i", 0.0155, 0.0053, 0.6789], ["C", "2i", 0.12, 0.3488, 0.216], ["C", "2i", 0.2915, 0.8203, 0.745], ["C", "2i", 0.2943, 0.5213, 0.152], ["Cl", "2i", 0.0789, 0.1684, 0.9168], ["Cl", "2i", 0.2029, 0.3136, 0.5246], ["Cl", "2i", 0.3028, 0.3999, 0.8267], ["Cl", "2i", 0.3113, 0.6116, 0.4801], ["Cl", "2i", 0.4165, 0.8829, 0.0084], ["Cl", "2i", 0.4475, 0.9123, 0.3552]]}}, "values": {"formation_energy_eV_per_atom": -0.469, "energy_above_hull_meV_per_atom": 60, "cohesive_energy_eV_per_atom": 3.6, "band_gap_eV": 1.08, "gap_is_direct": false, "least_direct_gap_eV": 1.15, "density_g_per_cm3": 2.1, "volume_Å3_per_atom": 11.4, "magnetic_order": "ferrimagnetic", "kind_of_order_is_decided_in_this_method": false, "net_moment_μB_per_formula_unit": 0.5, "covalent_groups_of_non_metals_per_formula_unit": {"C2H8N": 1}, "dimensions_of_bonding": 1, "is_polar": false, "nearest_neighbours_Å": {"N–H": 1.03, "H–C": 1.09, "Cu–Cl": 2.24}, "neighbours": {"N1 and N2": "2 H at 1.03 Å (107° apart) and 2 C at 1.48 Å (C–N–C 114°)", "H1, H2, H4, H5, H7, H9, H10, H12, H13, H14, H15 and H16": "1 C at 1.09 Å", "H3, H6, H8 and H11": "1 N at 1.03 Å, facing 1 Cl at 2.25 to 2.34 Å (N–H···Cl 138 to 152°)", "Cu1": "5 Cl (4 at 2.24 to 2.32 and 1 at 2.76 Å) [distorted CuCl₅ square pyramid]", "Cu2": "5 Cl at 2.25 to 2.60 Å [CuCl₅ square pyramid]", "C1, C2, C3 and C4": "3 H at 1.09 Å and 1 N at 1.48 Å", "Cl1 and Cl2": "1 Cu at 2.24 to 2.25 Å", "Cl3 and Cl6": "2 Cu (1 at 2.29 and 1 at 2.60 to 2.76 Å) (88 to 92° apart)", "Cl4 and Cl5": "2 Cu at 2.27 to 2.33 Å (95 to 96° apart)"}, "shortest_distances_of_other_pairs_Å": {"Cu–Cu": 3.4}, "lowest_mixture_of_other_formulas": [{"formula": "NH4Cl", "space_group": "P-43m", "share_of_atoms": 0.4, "formation_energy_eV_per_atom": -0.706, "structure_is_from": "the Materials Project"}, {"formula": "CH4", "space_group": "I-43m", "share_of_atoms": 0.333, "formation_energy_eV_per_atom": -0.258, "structure_is_from": "the Materials Project"}, {"formula": "CuCl2", "space_group": "C2/m", "share_of_atoms": 0.2, "formation_energy_eV_per_atom": -0.804, "structure_is_from": "the Materials Project"}, {"formula": "C", "share_of_atoms": 0.067}], "energy_above_that_mixture_meV_per_atom": 60}, "notes_on_the_results": {"notes": ["DFT reaches this structure both by itself and after a learned potential has taken the relaxation's first steps. No distortion of lower symmetry was looked for, except any that an order of spins or orbitals brings, so the crystal may be unstable against one.", "Through its 5 Cl, each Cu shares edges with 2 Cu. That count leaves out N and C.", "The strongest bonds, judged by their lengths, form chains and separate C₂H₈N groups, and the shortest contact between those is H–H at 2.17 Å. That joins two of one kind of part, and not parts of different kinds. Between atoms other than H it is N–Cl at 3.13 Å.", "Another structure of this formula, one from the Materials Project in space group C2/c, lies 1 meV per atom above the crystal, which counts as a tie, and has nearly the same volume.", "The relaxed crystal is itself among the listed phases, one from the Materials Project, and the Materials Project or the COD lists a sample in its space group.", "The magnetic order is undecided, since the lowest states are too close to rank with confidence.", "The gap depends on the order: in r²SCAN+rVV10 and on the same k-points, another state, with opposed spins and no net moment, has a gap that is 0.07 eV wider.", "The band gap runs from the top of the valence bands at the zone-boundary point k = (0.5, 0.5, 0) in the majority spin to the bottom of the conduction bands at the zone-boundary point k = (0, 0.5, 0.5) in the other. The least direct gap within one spin lies at the zone-boundary point k = (0, 0.5, 0). Here k is in the reciprocal axes of the conventional cell."]}, "run_times": {"relaxation_and_ground_state": ["The learned potential PET-MAD, first guess at the structure, which DFT may not use (60 atoms): 40 s on 4 vCPUs (AMD EPYC).", "r²SCAN+rVV10 single point, 43 runs: from 18 s (60 atoms, 18 k-points, spin-polarised) to 75 s (60 atoms, 96 k-points, spin-polarised) on 16 vCPUs (AMD EPYC), summing to 23 min.", "r²SCAN+rVV10 relaxation, 7 runs (spin-polarised): from 38 s (60 atoms, 18 k-points, 7 steps) to 2.8 min (60 atoms, 72 k-points, 5 steps) on 16 vCPUs (AMD EPYC), summing to 10 min.", "r²SCAN+rVV10 single point with band energies, 2 runs (60 atoms, 72 k-points, spin-polarised): 2.6 min (bands at 44 k-points) and 3.1 min (bands at 71 k-points) on 16 vCPUs (AMD EPYC).", "Together these used 10 vCPU-hours."]}}